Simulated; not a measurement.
{"formula": "Na3MoO3N", "space_group": "Pmn2_1", "property": "elastic stiffness", "method": {"name": "r²SCAN, from the stresses under strains of about 1% with the atoms relaxed, at 0 K", "program": "dft", "known_error": "In our tests of r²SCAN on semiconductors and insulators without moments, the bulk modulus was typically 6% from the measured one (167 crystals), and the shear modulus 4%, mostly too high (57)."}, "notes": ["The constants are the independent ones, in Voigt's notation, with x along a and y in the plane of a and b.", "The first three moduli are a polycrystal's, as Hill's means of Reuss's and Voigt's bounds, and they give the sound speeds and the Debye temperature. The hydrostatic bulk modulus is a single crystal's, in the limit of zero pressure. The minimum conductivity is Cahill's estimate of what vibrations alone would carry in the same solid fully disordered, at high temperature, and isn't the crystal's.", "An elastically stable crystal can still have unstable vibrations.", "The remaining notes are on the crystal's structure and ground state.", "In a wide-gap oxide of Ti, V, Nb, Ta, Mo or W, the gap in r²SCAN is typically 0 to 15% below the measured edge of absorption, by our tests."], "structure": {"cell": {"a": 7.281, "b": 6.204, "c": 5.554}, "sites": [["Na", "2a", 0, 0.1697, 0], ["Na", "4b", 0.2433, 0.329, 0.4977], ["Mo", "2a", 0, 0.8282, 0.4869], ["O", "2a", 0, 0.1101, 0.585], ["O", "4b", 0.208, 0.6875, 0.5868], ["N", "2a", 0, 0.8251, 0.1758]], "relaxed_in": "r²SCAN", "starting_structure": "a measured one from the Crystallography Open Database"}, "values": {"bulk_modulus_GPa": 45.3, "shear_modulus_GPa": 16.8, "young_modulus_GPa": 44.8, "poisson_ratio": 0.34, "elastically_stable": true, "elastic_constants_GPa": {"C11": 76.3, "C12": 43.4, "C13": 36.4, "C22": 75.3, "C23": 33.3, "C33": 47.8, "C44": 16.8, "C55": 23.5, "C66": 17.6}, "density_g_per_cm3": 3.0, "hydrostatic_bulk_modulus_GPa": 43.3, "bulk_modulus_bounds_GPa": [43.3, 47.3], "shear_modulus_bounds_GPa": [16.2, 17.3], "universal_anisotropy_index": 0.43, "bulk_over_shear_modulus": 2.7, "young_moduli_along_x_y_z_GPa": [42.3, 45.4, 27.3], "linear_compressibilities_along_x_y_z_per_TPa": [3.15, 4.73, 15.2], "longitudinal_sound_speed_km_per_s": 4.75, "transverse_sound_speed_km_per_s": 2.36, "mean_sound_speed_km_per_s": 2.65, "debye_temperature_K": 316, "minimum_lattice_thermal_conductivity_W_per_m_K": 0.84}, "ground_state": {"method": "r²SCAN", "program": "dft", "energy_above_hull_meV_per_atom": 0, "magnetic_order": "none"}, "run_times": {"this_property": ["r²SCAN relaxation in a fixed cell for the elastic constants, 7 runs (16 atoms, 72 k-points): from 9 s (3 steps) to 31 s (5 steps) on 16 vCPUs (AMD EPYC), summing to 2.2 min."]}}